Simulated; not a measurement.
{"formula": "Ca2Ge7O16", "space_group": "P-4b2", "property": "effective masses", "method": {"name": "r²SCAN without spin–orbit coupling or phonons, as the bare bands' conductivity masses, averaged over each edge's carriers at 300 K", "program": "The DFT code and BoltzTraP2 26.3.1"}, "notes": ["A carrier's mass is the harmonic mean over directions.", "The distance to the next band is the least at one k-point, among the states within 0.1 eV of the edge.", "Coordinates of k are in the reciprocal axes of the conventional cell.", "The remaining notes are on the crystal's structure and ground state.", "The gap in r²SCAN is typically 20 to 30% too narrow, by our tests."], "caution": "Some of these results are doubtful; see the notes after them.", "values": {"electron_mass_mₑ": 0.39, "electron_masses_by_direction_mₑ": {"in the ab plane": 0.4, "along c": 0.39}, "electron_density_of_states_mass_mₑ": 0.39, "effective_density_of_conduction_states_at_300_K_per_cm3": 6e+18, "conduction_bottom_at": "Γ", "distance_to_the_next_conduction_band_eV": 1.33, "hole_mass_mₑ": 9.9, "hole_masses_by_direction_mₑ": {"in the ab plane": 12, "along c": 7.3}, "hole_density_of_states_mass_mₑ": 12, "effective_density_of_valence_states_at_300_K_per_cm3": 1e+21, "valence_top_at": "near k = (0.5, 0.5, 0.28)", "distance_to_the_next_valence_band_eV": 0.0}, "structure": {"cell": {"a": 11.372, "c": 4.651}, "sites": [["Ca", "4g", 0.1648, 0.6648, 0], ["Ge", "2d", 0, 0.5, 0.5], ["Ge", "4g", 0.3664, 0.8664, 0], ["Ge", "8i", 0.0666, 0.1875, 0.4904], ["O", "8i", 0.001, 0.3833, 0.2519], ["O", "8i", 0.0279, 0.2805, 0.7759], ["O", "8i", 0.0678, 0.8598, 0.3387], ["O", "8i", 0.1698, 0.2343, 0.2312]], "relaxed_in": "r²SCAN", "starting_structure": "a measured one from the Crystallography Open Database"}, "ground_state": {"method": "r²SCAN", "program": "dft", "energy_above_hull_meV_per_atom": 2, "magnetic_order": "none"}, "notes_on_the_results": {"on_the_method": {"known_error": "We have no test on bands as narrow as its holes', whose masses depend strongly on the functional, and whose real carriers often hop as small polarons, while in our tests the electrons' masses of 12 semiconductors were 8% off HSE06's."}}, "run_times": {"this_property": ["r²SCAN single point with band energies, 6 runs (50 atoms, 16 k-points): from 43 s (bands at 24 k-points) to 16 min (bands at 320 k-points) on 16 vCPUs, summing to 30 min.", "r²SCAN single point with band energies (50 atoms, 16 k-points, bands at 1 k-point): 30 s on 4 vCPUs (AMD EPYC).", "BoltzTraP2, band interpolation and Boltzmann transport (50 atoms, 9 bands, 231 irreducible k-points): 5 s on 4 vCPUs (AMD EPYC).", "Together these used 8.1 vCPU-hours."]}}